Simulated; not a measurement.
{"material": "amorphous HfO₂", "defect": "Y in place of Hf", "method": "These results are calculated by density functional theory, in the hybrid HSE06 unless a key names another functional. The film is modelled by 6 periodic cells, with no surface, which were chosen from 12 for a low energy and a wide gap. First the learned potential PET-MAD-S 1.6 quenched them from the melt at about 70 K/ps, with springs to keep hot anions from pairing. r²SCAN then aged each by keeping whichever of over 100 local disturbances lowered it, and r²SCAN+rVV10 relaxed it to zero stress. Plain r²SCAN then relaxed its atoms once more. Each site is a random Hf atom of a cell. The film only relaxes about the defect, and isn't melted or annealed with it, so an impurity that was there during growth may be bonded otherwise. Our plane-wave PAW DFT code relaxed each charge at fixed volume and spin, first in r²SCAN (500 eV) from distorted starts and from the neighbouring charges' structures, and then in HSE06 (450 eV) from the best of those, at Γ. Spin–orbit coupling and zero-point motion are left out. Charged cells have Kumagai and Oba's correction, and vertical levels that of Gake et al., both in our own code, with the film's dielectric constants from perturbation theory in r²SCAN, at Γ in one to three of its cells.", "known_error": "In our tests, mostly on vacancies, H and main-group guests in oxides and nitrides, a site's thermodynamic level in HSE06 moved by 0.05 eV in VASP at the same structures (root mean square), by 0.2 in a cell four times as large, and by 0.2 with 60% more starts, which moved a mean of six sites by 0.1. Most hardly moved, and a few by 1 eV or more. Those starts moved HSE06's vertical levels by 0.4 eV, and formation energies in both HSE06 and r²SCAN by 0.2, apart from two sites in Si₃N₄. Where we compared them, HSE06's gaps of such cells lay from about 1.5 eV under measured ones (SiO₂ and AlN) to about 1 over (Nb₂O₅), so whether a level near an edge is in a real film's gap isn't settled.", "check_against_measurements": "In HSE06, eleven vertical levels in amorphous oxides were 0.9 eV from measured absorption, photoemission and detrapping energies (root mean square), which misses our bar of 0.6, though an absorption also has the attraction that these leave out. The error in a change was 1.2 eV, against 2.1 for predicting none. HSE06's thermodynamic levels in two silicate glasses failed against redox potentials in melts: under 80% of pairs were in order, and changes were worse than predicting none. A melt compensates each charge and these cells don't, and the errors follow the defect's charge, by about 1 eV for each unit.", "definitions": "A level is the Fermi level at which two relaxed charges are equal in energy, whatever barrier lies between them. A vertical level keeps the atoms of its first charge, and has no attraction between electron and hole. Each method's edges are its own highest filled and lowest empty levels of the same cell with nothing added. They can be tail states, and they and the film's own traps can lie on the miscoordinated atoms that a fast quench leaves. U is the level at which a charge gains an electron less that at which it loses one. It is given only at sites where every carrier is on or beside the defect, and the spin on the Y changes in both steps with no bond between anions made or broken, so its mean needn't be the difference of the mean levels. A carrier counts as spread if under about half of it lies in a sphere of 15 atoms' volume. So small a cell can't hold a shallow, hydrogen-like state. A state with no unpaired electron is spin-restricted. Each method has its own state of each charge, which is the lowest that it found, except that one with a spread carrier has to be 0.7 eV lower to count, and one with a carrier trapped elsewhere 0.5 eV. Charges that weren't tried can be lower, as the film itself can trap further carriers. A bond is any contact within 0.45 Å of the covalent radii's sum that no third atom bridges at over 80°. Formation energies have the Fermi level at the method's own valence edge, and exchange atoms with hcp Y and hcp Hf. They leave out what the glass itself gained, where undoing the defect shows a gain. If the Y held all the change, its formal valence would be the charge plus 4. An atom's spin or share is that in its Voronoi cell.", "charges_tried": ["0", "−1"], "site": "1 of 6", "place_angstrom": [0.51, 0.97, 2.54], "bonds_of_the_Hf_that_was_there_in_r2scan": "O at 2.00, O at 2.03, O at 2.08, O at 2.10, O at 2.11, O at 2.30 Å", "the_host_cells_atoms_by_number_of_bonds_in_r2scan": {"Hf": {"6": 14, "7": 14, "8": 8}, "O": {"2": 1, "3": 41, "4": 29, "5": 1}}, "structure_before_relaxing_made_from_the_r2scan_host": {"lattice_angstrom": [[10.566, 0.143, -0.157], [0.142, 10.863, -0.103], [-0.16, -0.101, 11.085]], "positions_angstrom": {"Hf1": [2.83, 9.88, 4.2], "Hf2": [1.1, 7.46, 5.82], "Hf3": [1.39, 3.92, 6.67], "Hf4": [3.85, 0.9, 6.82], "Hf5": [7.63, 8.93, 0.02], "Hf6": [5.43, 5.91, 0.82], "Hf7": [6.88, 2.79, 9.57], "Hf8": [0.2, 3.37, 9.79], "Hf9": [7.76, 5.95, 9.0], "Hf10": [4.7, 8.28, 9.58], "Hf11": [6.27, 1.46, 5.02], "Hf12": [2.4, 4.17, 1.29], "Hf13": [4.3, 10.54, 1.34], "Hf14": [9.91, 8.02, 3.05], "Hf15": [9.15, 10.54, 5.29], "Hf16": [3.37, 2.3, 9.87], "Hf17": [4.66, 7.24, 6.59], "Hf18": [7.89, 0.35, 2.36], "Hf19": [9.37, 0.56, 10.02], "Hf20": [6.86, 10.21, 8.13], "Hf21": [10.09, 8.23, 8.78], "Hf22": [8.76, 3.55, 6.16], "Hf23": [6.33, 8.5, 3.11], "Hf24": [0.06, 4.59, 3.46], "Hf25": [2.98, 2.38, 4.25], "Hf26": [1.3, 10.69, 7.79], "Hf27": [5.25, 2.62, 1.64], "Hf28": [8.43, 3.65, 1.19], "Hf29": [0.07, 6.25, 0.44], "Hf30": [7.87, 7.48, 5.91], "Hf31": [2.57, 5.91, 9.0], "Hf32": [5.49, 4.24, 6.86], "Hf33": [1.37, 9.25, 11.39], "Hf34": [6.95, 5.21, 3.91], "Hf35": [3.57, 5.76, 3.68], "O36": [3.37, 9.23, 10.92], "O37": [9.57, 8.49, 5.09], "O38": [4.22, 0.54, 4.81], "O39": [8.63, 4.25, 3.15], "O40": [2.27, 2.12, 6.36], "O41": [9.65, 5.28, 9.69], "O42": [1.65, 5.54, 2.61], "O43": [7.63, 1.1, 8.89], "O44": [7.4, 4.0, 7.93], "O45": [3.64, 5.94, 1.58], "O46": [0.39, 12.24, 8.94], "O47": [6.81, 3.52, 5.24], "O48": [5.11, 5.43, 5.17], "O49": [10.19, 3.73, 7.6], "O50": [8.99, 2.66, 10.37], "O51": [10.46, 3.65, 5.08], "O52": [4.62, 2.68, 5.79], "O53": [3.1, 7.26, 5.18], "O54": [4.35, 1.15, 11.2], "O55": [5.33, 8.9, 7.7], "O56": [0.48, 11.11, 0.58], "O57": [2.15, -0.59, 2.12], "O58": [1.9, 2.61, -0.04], "O59": [2.14, 3.74, 8.69], "O60": [1.23, 8.68, 4.12], "O61": [7.28, 10.46, 4.15], "O62": [7.04, 4.73, 10.56], "O63": [3.84, 1.41, 2.5], "O64": [6.16, 7.8, 1.01], "O65": [2.97, 0.69, 8.67], "O66": [1.38, 2.88, 2.81], "O67": [6.01, 9.84, 10.01], "O68": [10.43, 4.32, 0.96], "O69": [8.49, 10.78, 0.35], "O70": [8.93, 7.05, 7.67], "O71": [0.64, 8.7, 7.35], "O72": [0.51, 8.13, 1.46], "O73": [8.61, 9.6, 9.19], "O74": [5.5, 6.5, 3.01], "O75": [8.98, 7.48, 10.52], "O76": [10.68, 6.4, 4.44], "O77": [6.57, 1.85, 3.04], "O78": [4.28, 3.85, 0.23], "O79": [2.4, 4.37, 4.91], "O80": [1.57, 5.08, 10.73], "O81": [3.95, 5.31, 7.51], "O82": [3.97, 3.81, 2.96], "O83": [7.83, 7.12, 3.82], "O84": [8.25, 5.44, 5.61], "O85": [5.99, 8.08, 5.23], "O86": [9.84, 10.76, 3.3], "O87": [0.06, 11.17, 6.43], "O88": [6.11, -0.6, 1.78], "O89": [9.62, 6.34, 2.04], "O90": [6.39, 6.3, 7.3], "O91": [4.21, 6.37, 10.19], "O92": [3.28, 7.69, 8.19], "O93": [6.61, 7.43, 9.67], "O94": [6.91, 2.36, 0.45], "O95": [5.85, 0.65, 6.95], "O96": [9.22, 1.97, 2.02], "O97": [1.09, 7.4, 10.07], "O98": [8.2, 1.56, 5.74], "O99": [6.47, 4.42, 1.95], "O100": [8.0, 9.49, 6.66], "O101": [0.52, 9.84, 9.56], "O102": [8.29, 8.94, 2.13], "O103": [1.32, 5.94, 7.26], "O104": [1.69, 0.76, 4.18], "O105": [2.78, 10.13, 6.31], "O106": [4.37, 9.18, 3.05], "O107": [5.03, 2.86, 8.65], "Y108": [0.51, 0.97, 2.54]}}, "gap_in_hse06_ev": 5.63, "gap_in_r2scan_ev": 4.49, "levels": [{"charges": "0/−1", "above_valence_edge_in_hse06_ev": 1.15, "below_conduction_edge_in_hse06_ev": 4.48, "above_valence_edge_in_r2scan_ev": 0.49, "notes_on_hse06": ["Here a carrier lies mainly on the film's atoms beyond the defect's first neighbours at charge 0, in a trap that the film has anyway or that the defect made."]}], "states_in_hse06": [{"charge": "0", "unpaired_electrons": 1, "carriers": "some trapped elsewhere in the film", "lowest_of_the_charges_tried_at_fermi_levels": "below 1.15 eV", "formation_energy_in_r2scan_ev": 2.14, "bonds_of_the_added_Y": "O at 2.11, O at 2.12, O at 2.20, O at 2.23, O at 2.28, O at 2.42 Å", "atoms_with_most_spin": [{"atom": "O45", "spin": 0.5, "from_the_added_atom_angstrom": 6.2, "bonds": "Hf at 2.06, Hf at 2.11, Hf at 2.59 Å"}, {"atom": "O74", "spin": 0.45, "from_the_added_atom_angstrom": 7.2, "bonds": "Hf at 2.07, Hf at 2.19, Hf at 2.19 Å"}], "other_minima": [{"uncorrected_energy_over_this_in_hse06_ev": 0.39, "unpaired_electrons": 1}, {"uncorrected_energy_over_this_in_hse06_ev": 0.65, "unpaired_electrons": 1, "carriers": "on or beside the defect"}], "unpaired_electrons_tried_in_either_method": [1], "starts": {"HSE06": 3, "r²SCAN": 9}, "largest_force_ev_per_angstrom": 0.036, "relaxed_positions_of_atoms_that_moved_over_0.15_angstrom": {"Hf6": [5.61, 5.92, 0.5], "O45": [3.98, 6.15, 1.73], "O64": [6.29, 7.68, 1.18], "O66": [1.45, 3.03, 2.86], "O74": [5.39, 6.56, 3.2], "O91": [4.04, 6.41, 10.24], "O93": [6.42, 7.19, 9.88], "O96": [9.06, 1.96, 2.01]}}, {"charge": "−1", "unpaired_electrons": 0, "lowest_of_the_charges_tried_at_fermi_levels": "above 1.15 eV", "formation_energy_in_r2scan_ev": 2.64, "correction_included_in_hse06_ev": 0.19, "bonds_of_the_added_Y": "O at 2.11, O at 2.12, O at 2.21, O at 2.23, O at 2.31, O at 2.42 Å", "unpaired_electrons_tried_in_either_method": [0], "starts": {"HSE06": 1, "r²SCAN": 7}, "largest_force_ev_per_angstrom": 0.025, "relaxed_positions_of_atoms_that_moved_over_0.15_angstrom": {"O66": [1.45, 3.03, 2.87], "O96": [9.07, 1.96, 2.01]}}]}